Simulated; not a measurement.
{"formula": "Ba3SiO", "space_group": "Imma", "property": "refractive index and optical absorption", "method": {"name": "r²SCAN+rVV10 by independent particles, moved to HSE06's gap, without excitons, local fields, phonons or spin–orbit coupling", "program": "dft", "known_error": "In our tests on 54 crystals with direct gaps over 1.2 eV, it missed the refractive index measured below the gap by 3% on average, while Abbe numbers were about a quarter too high, and absorption near the edge was often only half the measured."}, "caution": "The crystal's structure or ground state is in some doubt; see the notes after the results.", "values": {"refractive_index_at_long_wavelengths": 3.91, "electronic_permittivity": 15.3, "refractive_index_at_589_nm": 3.33, "refractive_index_at_589_nm_by_polarisation": {"along a": 2.93, "along b": 3.3, "along c": 3.71}, "birefringence_at_long_wavelengths": 0.249, "birefringence_at_589_nm": 0.783, "abbe_number": null, "onset_of_direct_absorption_at_1_per_μm_eV": 0.44, "onset_above_band_gap_eV": 0.1, "onset_of_direct_absorption_at_10_per_μm_eV": 1.1, "direct_absorption_at_589_nm_per_μm": 46, "efficiency_of_an_ideal_solar_cell_0.5_μm_thick_by_direct_absorption_percent": 6.4}, "structure": {"cell": {"a": 7.521, "b": 10.699, "c": 7.541}, "sites": [["Ba", "4e", 0, 0.25, 0.0781], ["Ba", "8g", 0.25, 0.5404, 0.25], ["Si", "4e", 0, 0.25, 0.5104], ["O", "4a", 0, 0, 0]], "relaxed_in": "r²SCAN+rVV10", "starting_structure": "a guess, made by putting other elements into another crystal's structure, and relaxing or resizing it with learned potentials"}, "ground_state": {"method": "r²SCAN+rVV10", "program": "dft", "energy_above_hull_meV_per_atom": 0, "magnetic_order": "none"}, "notes_on_the_results": {"notes": ["Every transition is moved up by 0.16 eV, which makes the least direct gap 0.33 eV, as in HSE06. That is also its band gap.", "The transition across r²SCAN+rVV10's least direct gap, at Γ, is weak: its Kane energy 2|p|²/m is 0.37 eV, as a mean over polarisations (0.00 along a, 0.00 along b and 1.1 along c). The first transition at that point whose mean Kane energy is 1 eV or more lies 0.62 eV higher.", "Some polarisation reaches 1 per μm at 0.40 eV, and at 0.48 eV all of them do, a spread of 0.08 eV. By axis, it is first reached at 0.42 eV along a, 0.48 eV along b and 0.40 eV along c.", "Up to 7 eV, the mean ε₂, smoothed, has a peak of 14 at 2.0 eV.", "Light of 589 nm lies above the direct gap, so the index there is the real part of a complex one, which we haven't tested and which can change fast with the wavelength. The mean index doesn't rise from 656 nm to 486, where it is 3.69 and 2.74, so it has no Abbe number.", "Sunlight (AM1.5G) offers 68.3 mA/cm² above the band gap of 0.33 eV, of which a film 500 nm thick on a mirror, with no reflection at its front, absorbs 66.9. With only the radiative loss of a perfect absorber with that gap, a film's efficiency would be 6.4%.", "The onsets share the error of HSE06's gap. In our tests on 27 semiconductors to which it gave under 1 eV, HSE06 missed the measured gap by 0.2 eV on average.", "The remaining notes are on the crystal's structure and ground state.", "In r²SCAN+rVV10, a gap as narrow as this crystal's is often half the real one, or less."]}, "run_times": {"this_property": ["HSE06 single point (10 atoms, 48 k-points): 18 s on 16 vCPUs (AMD EPYC).", "HSE06 single point with band energies, 2 runs (10 atoms, 48 k-points, bands at 4 k-points): 22 to 24 s each on 16 vCPUs (AMD EPYC).", "r²SCAN+rVV10 single point with independent-particle optics, 2 runs (10 atoms, 5×5×5 k-mesh): 35 s (1 k-point for the optics, 44 empty bands) and 17 min (84 empty bands) on 4 vCPUs (Intel Xeon).", "Together these used 89 vCPU-minutes."]}}